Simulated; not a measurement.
{"formula": "V5GeSi2", "space_group": "I4/mcm", "property": "electric field gradients and quadrupole couplings", "method": {"name": "r²SCAN", "program": "dft", "known_error": "In our tests on 74 crystals, 83 quadrupole couplings of various elements lay typically 10% from the measured ones, and within 25% four times in five, though small ones can be far off."}, "notes": ["The gradients are for atoms at rest. Vzz is the tensor's principal value of largest size. A coupling is the size of eQVzz/h, for the isotope's tabulated quadrupole moment Q (Stone, IAEA, INDC(NDS)-0833, 2021). A site's number counts its element's sites in the structure's order."], "caution": "Some of these results are doubtful; see the notes after them.", "structure": {"cell": {"a": 6.197, "c": 11.032}, "sites": [["V", "4c", 0, 0, 0], ["V", "16l", 0.1642, 0.6642, 0.15], ["Ge", "4a", 0, 0, 0.25], ["Si", "8h", 0.367, 0.867, 0]], "relaxed_in": "r²SCAN", "starting_structure": "a calculated one from the Alexandria database"}, "values": {"sites": {"V1": {"Vzz_1e21_V_per_m2": 3.71, "asymmetry": 0.0, "Vzz_axis": "along c", "isotope": "51V", "quadrupole_coupling_size_MHz": 4.66, "highest_NQR_line_MHz": 0.999}, "V2": {"Vzz_1e21_V_per_m2": -2.21, "asymmetry": 0.78, "Vzz_axis": "towards a neighbouring V", "isotope": "51V", "quadrupole_coupling_size_MHz": 2.78, "highest_NQR_line_MHz": 0.558}, "Ge": {"Vzz_1e21_V_per_m2": 4.04, "asymmetry": 0.0, "isotope": "73Ge", "quadrupole_coupling_size_MHz": 19.1, "highest_NQR_line_MHz": 3.19}, "Si": {"Vzz_1e21_V_per_m2": 1.83, "asymmetry": 0.37}}}, "ground_state": {"method": "r²SCAN", "program": "dft", "energy_above_hull_meV_per_atom": 33, "magnetic_order": "none"}, "notes_on_the_results": {"notes": ["By Löwdin's projections, V1's d orbitals hold 4.07 electrons, and dxy + dx²−y² − (dxz + dyz)/2 − dz² is +0.15, with z along the axis of Vzz; V2's d orbitals hold 4.06 electrons, and dxy + dx²−y² − (dxz + dyz)/2 − dz² is −0.12, with z along the axis of Vzz. These counts move charge from anions to cations, so they compare only between sites with like neighbours, and to about 0.03 electron. A positive imbalance makes Vzz more positive, but uneven p orbitals, which aren't counted, often outweigh it.", "At Ge and Si, a coarser mesh of k-points may change the gradient by up to a quarter, or by 0.04 × 10²¹ V/m² where it is small."]}, "run_times": {"this_property": ["r²SCAN single point with electric field gradients (16 atoms, 864 k-points): 12 s on 16 vCPUs (AMD EPYC).", "r²SCAN single point with electric field gradients (16 atoms, 432 k-points): 24 s on 4 vCPUs (AMD EPYC).", "r²SCAN single point (16 atoms, 432 k-points): 27 s on 4 vCPUs (AMD EPYC).", "Together these used 6.6 vCPU-minutes."]}}